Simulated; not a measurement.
{"formula": "SrFe2Ge2", "space_group": "C2/m", "property": "electric field gradients and quadrupole couplings", "method": {"name": "r²SCAN", "program": "dft", "known_error": "In our tests on 74 crystals, none a known magnet or with a U, 83 quadrupole couplings lay typically 10% from the measured ones, but small ones can be far off, and in four salts with nearly degenerate d orbitals Fe's Mössbauer splittings were mostly 1.6 to 3 times too large."}, "notes": ["The gradients are for atoms at rest. Vzz is the tensor's principal value of largest size. A coupling is the size of eQVzz/h, for the isotope's tabulated quadrupole moment Q (Stone, IAEA, INDC(NDS)-0833, 2021).", "The gradients are those of the magnetic state, whose order, uneven filling of the orbitals or slight distortion can give a site a gradient or an asymmetry that the structure's symmetry forbids. Where it makes a site's atoms differ, the largest is given. An NQR line leaves out the hyperfine field of that order, which would split it.", "The remaining notes are on the crystal's structure and ground state.", "r²SCAN puts the magnetic metals Cr, Fe and Co too low in energy beside many of their compounds, so one that has been made can seem unstable, most of all where that element is among its competing phases.", "r²SCAN can give a metal moments that are too large, or that the real one lacks, and can choose the wrong order."], "caution": "Some of these results are doubtful; see the notes after them.", "structure": {"cell": {"a": 11.758, "b": 4.076, "c": 4.111, "beta": 108.71}, "sites": [["Sr", "2a", 0, 0, 0], ["Fe", "4i", 0.2488, 0, 0.7768], ["Ge", "4i", 0.3723, 0, 0.3905]], "relaxed_in": "r²SCAN", "starting_structure": "a calculated one from the Alexandria database"}, "values": {"sites": {"Sr": {"Vzz_1e21_V_per_m2": -2.04, "asymmetry": 0.12, "isotope": "87Sr", "quadrupole_coupling_size_MHz": 15.1, "highest_NQR_line_MHz": 2.51}, "Fe": {"Vzz_1e21_V_per_m2": -1.37, "asymmetry": 0.82}, "Ge": {"Vzz_1e21_V_per_m2": 9.87, "asymmetry": 0.02, "Vzz_axis": "at 57° to its shortest bond (to Fe)", "isotope": "73Ge", "quadrupole_coupling_size_MHz": 46.8, "highest_NQR_line_MHz": 7.8}}}, "ground_state": {"method": "r²SCAN", "program": "dft", "energy_above_hull_meV_per_atom": 91, "magnetic_order": "antiferromagnetic"}, "notes_on_the_results": {"notes": ["By Löwdin's projections, Ge's p orbital along the axis of Vzz holds 0.96 electrons, and the two across it 1.15 each on average. These counts move charge from anions to cations, so they compare only between sites with like neighbours, and to about 0.03 electron. In our tests an imbalance of under 0.2 electron followed the gradient poorly.", "At Sr and Fe, a coarser mesh of k-points may change the gradient by up to a quarter, or by 0.04 × 10²¹ V/m² where it is small.", "Where the asymmetry is near 1, Vzz's sign and axis say little.", "The remaining notes are on the crystal's structure and ground state.", "The crystal's relaxation began in space group I4/mmm with 5 atoms in the primitive cell, and didn't keep that symmetry.", "Against the structure on which the magnetic orders were first compared, the lowest one's relaxation strains the crystal by up to 2.0% and shifts atoms by up to 0.12 Å."]}, "run_times": {"this_property": ["r²SCAN single point with electric field gradients, 2 runs (10 atoms, spin-polarised): 63 s (1,152 k-points) and 96 s (2,160 k-points) on 16 vCPUs (AMD EPYC).", "r²SCAN single point (10 atoms, 540 k-points, spin-polarised): 39 s on 16 vCPUs (AMD EPYC).", "Together these used 53 vCPU-minutes."]}}